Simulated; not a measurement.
{"material": "Hf0.5Zr0.5O2 with uncompensated vacancies on 3.12% of the O sites, as a (001) film at -2% biaxial strain", "series": ["Hf0.5Zr0.5O2 with n uncompensated anion vacancies, in a cell of 32 formula units, as a (001) film at -2% strain: the number n changes", "Hf0.5Zr0.5O2 with 2 uncompensated anion vacancies, in a cell of 32 formula units, as a (001) film: the strain changes", "Fluorite oxides with 2 uncompensated anion vacancies, in a cell of 32 formula units, as a (001) film at -2% strain: the host changes"], "method": "Plane-wave PAW DFT in our DFT code, with static nuclei, in a neutral periodic cell of 32 formula units, Hf16Zr16O62. Structures were searched with the learned potential PET-MAD, which also proposed the steps, and relaxed on r²SCAN+rVV10's forces at the k-point (¼, ¼, ¼). Values in r²SCAN, PBEsol and LDA are each relaxed again in that functional, on its own lattice, and HSE06's are single points on the r²SCAN+rVV10 structures. Energies, gaps and charges are taken on four k-points that include Γ, after a search for lower electronic states, which also tries spin in the main method, and in the others if the gap is narrow. A gap is between the last filled and the first empty level there, a defect's included. The smooth cutoff is centred at 570 eV, or 510 eV in HSE06. The film is a bulk cell with no surfaces, whose plane is held at this strain from the same composition's stress-free polar phase (positive is tensile). It can stretch and shear out of that plane. The polar phase's long axis is a, its polar and spacer layers alternate along b, and its polar axis is c. Space groups are those of the pure oxides. The starting state was tested for a plateau by relaxing its atoms further, towards 0.001 eV/Å, and then its cell if they moved, and any fall of over 0.5 meV per formula unit was kept. The reversed states and any minimum on a route weren't tested so. The cations are in one fixed quasi-random arrangement. Coordinations are Hoppe's effective ones, with their weighted bond lengths. The dopants' and vacancies' sites aren't searched again in the reversed state, so it can differ in energy. Uniform reversal is a climbing elastic band on which the rows of anions along c are held in step, as is the ions' net shift along a and b. The atoms are otherwise free. A barrier is its top over the starting state. That top wasn't tested for a second unstable direction, so a lower way may lie beside it. The polarisation is half the charge that a reversal moves along c, by Berry phases. Those phases, and the images' and the reversed state's energies, are at (¼, ¼, ¼). The steepest slope is the field along c at which the band's own path would run downhill throughout. Nothing is relaxed in a field, so it only estimates the intrinsic coercive field. Real films switch by nuclei and moving walls, at lower fields. The free path holds no atoms, and its barrier depends on the cell's size. It was searched with PET-MAD, on which its way between the saddles rests. The other methods have only the saddle that is highest in the main one. PET-MAD would relax an uncompensated vacancy as a charged one, so it searched with those filled, and DFT refined the summits with them empty. So a path that begins at such a vacancy wasn't looked for.", "known_errors": ["The checks against measurements give mean differences, for r²SCAN+rVV10 unless another method is named. Our marks were set beforehand. A value's is in brackets, and changes between compositions or stresses have to be within 50% of their size, with 80% going the right way.", "The polarisation by the tetragonal route, against spontaneous ones inferred from Y-doped HfO2 films: 12% off on 3 values (mark 20%). This met our marks.", "That polarisation, against √3 times the remanent one of (111) HfO2 films with Ce, Y or Zr: 2.1 times as large on 5 values (mark 20%); the changes are 46% off; 2 of 2 go the right way. This missed our marks. A remanent value counts only the part of a film that is polar and switches.", "The steepest slope of a uniform reversal's energy against its polarisation, on the route where it's least, against the coercive fields along c of (111) HfO2 films with Ce, Y or Zr: 7.7 times as large on 5 values (mark 50%). This missed our marks. Films switch by nuclei and moving walls.", "Barriers have no measured values. Other dopants weren't checked, nor the effects of vacancies or strain.", "VASP's r²SCAN+rVV10 differs by 4% on 22 barriers (of 74 meV per formula unit on average).", "In undoped crystals, on 24 barriers (of 106 meV per formula unit on average), the differences from the RPA are 5% for r²SCAN+rVV10, 7% for r²SCAN, 5% for PBEsol, 9% for LDA and 12% for HSE06.", "The free path is searched twice, the second time harder, and the lower sound one is kept. ", "Our DFT code warns that the Berry phases' mesh is coarse, but 2×2×4 k-points changed 15 polarisations by 0.3% at most.", "Another quasi-random arrangement of the dopants changed 48 uniform barriers by 11% on average, and 37 meV per formula unit at most."], "starting_state": {"r²SCAN+rVV10": {"a_b_c_A": [5.142, 4.94, 5.116], "volume_per_cation_site_A3": 32.49, "by_element": {"Hf": {"coordination": 6.7, "bond_A": 2.116, "bader_charge_e": 2.71}, "Zr": {"coordination": 6.4, "bond_A": 2.124, "bader_charge_e": 2.55}, "O": {"coordination": 3.4, "bond_A": 2.118, "bader_charge_e": -1.36}}, "mean_anion_shifts_from_fluorite_A": {"tetragonal_along_a": 0.354, "polar_along_c": 0.316, "antipolar_along_c": 0.315}, "mean_stress_in_the_plane_GPa": -9.9}, "gap_eV": {"r²SCAN+rVV10": 1.79, "HSE06": 2.43}}, "uniform_reversal": {"by the tetragonal structure": {"motion": "The threefold oxygens go back through their fluorite sites, and the same layers end polar.", "barrier_meV_per_formula_unit": {"r²SCAN+rVV10": 65.1, "r²SCAN": 63.8, "PBEsol": 61.1, "LDA": 57.6, "HSE06": 58.6}, "polarisation_uC_per_cm2": {"r²SCAN+rVV10": 61.6, "r²SCAN": 59.9, "PBEsol": 62.0, "LDA": 63.7}, "steepest_slope_as_a_field_there_and_back_MV_per_cm": {"r²SCAN+rVV10": [16.0, 15.1], "r²SCAN": [15.4, 14.7], "PBEsol": [15.2, 14.8], "LDA": [14.9, 14.4]}, "reversed_state's_energy_meV_per_formula_unit": {"r²SCAN+rVV10": 0.7, "r²SCAN": 0.8, "PBEsol": 0.7, "LDA": 0.6}, "r²SCAN+rVV10": {"tetragonal_minimum": "yes", "anions'_mean_travel_against_the_cations_A": 0.633, "effective_charge_of_an_anion_over_that_travel_e": -2.04, "images": {"charge_switched_uC_per_cm2": [0.0, 5.8, 11.2, 16.3, 23.5, 33.0, 43.3, 52.0, 61.4, 78.6, 90.2, 100.6, 108.7, 116.3, 123.1], "energy_meV_per_formula_unit": [0.0, 5.8, 20.1, 36.6, 55.9, 65.1, 57.1, 47.3, 43.3, 55.5, 64.3, 52.7, 30.3, 8.7, 0.7], "largest_force_left_eV_per_A": 0.08}}, "top": {"r²SCAN+rVV10": {"a_b_c_A": [5.142, 4.94, 5.131], "angles_deg": [90.0, 90.2, 90.0], "volume_per_cation_site_A3": 32.58, "by_element": {"Hf": {"coordination": 6.4, "bond_A": 2.113, "bader_charge_e": 2.7}, "Zr": {"coordination": 6.2, "bond_A": 2.123, "bader_charge_e": 2.58}, "O": {"coordination": 3.3, "bond_A": 2.117, "bader_charge_e": -1.36}}, "mean_anion_shifts_from_fluorite_A": {"tetragonal_along_a": 0.281, "polar_along_c": 0.135, "antipolar_along_c": 0.098}, "mean_stress_in_the_plane_GPa": -9.8}, "gap_eV": {"r²SCAN+rVV10": 1.37, "HSE06": 2.01}}}, "with the layers changing roles": {"motion": "The spacer layers turn polar as the polar ones turn into spacers. Halfway is the Pbcn structure, or the tetragonal one where the antipolar shift vanishes.", "barrier_meV_per_formula_unit": null, "polarisation_uC_per_cm2": {"r²SCAN+rVV10": 60.9, "r²SCAN": 59.2, "PBEsol": 61.3, "LDA": 62.8}, "steepest_slope_as_a_field_there_and_back_MV_per_cm": {"r²SCAN": [14.4, 11.4], "PBEsol": [14.9, 11.2], "LDA": [14.2, 11.1]}, "reversed_state's_energy_meV_per_formula_unit": {"r²SCAN+rVV10": 11.4, "r²SCAN": 11.6, "PBEsol": 10.5, "LDA": 9.1}, "no_field": "In r²SCAN+rVV10 the band takes another way, or is too irregular for one.", "antipolar_shift_near_halfway_A": {"r²SCAN+rVV10": 0.0, "r²SCAN": 0.0, "PBEsol": 0.0, "LDA": 0.01}, "r²SCAN+rVV10": {"anions'_mean_travel_against_the_cations_A": 0.607, "effective_charge_of_an_anion_over_that_travel_e": -2.1, "images": {"charge_switched_uC_per_cm2": [0.0, 15.3, 32.9, 41.0, 50.0, 60.6, 60.9, 66.5, 74.4, 83.3, 88.9, 105.6, 121.7], "energy_meV_per_formula_unit": [0.0, 37.1, 67.2, 60.6, 49.9, 44.8, 44.2, 45.3, 51.3, 59.6, 61.8, 39.6, 11.4], "largest_force_left_eV_per_A": 1.07}}, "top": {"r²SCAN+rVV10": {"a_b_c_A": [5.142, 4.94, 5.13], "angles_deg": [89.9, 90.2, 90.0], "volume_per_cation_site_A3": 32.58, "by_element": {"Hf": {"coordination": 6.5, "bond_A": 2.115, "bader_charge_e": 2.7}, "Zr": {"coordination": 6.2, "bond_A": 2.123, "bader_charge_e": 2.57}, "O": {"coordination": 3.3, "bond_A": 2.118, "bader_charge_e": -1.36}}, "mean_anion_shifts_from_fluorite_A": {"tetragonal_along_a": 0.279, "polar_along_c": 0.134, "antipolar_along_c": 0.095}, "mean_stress_in_the_plane_GPa": -9.7}, "gap_eV": {"r²SCAN+rVV10": 1.12, "HSE06": 1.73}}}, "across the cation planes": {"motion": "The threefold oxygens go on through a plane of cations, by the Pbcm structure. That moves charge the opposite way to the other two routes.", "barrier_meV_per_formula_unit": {"r²SCAN+rVV10": 118.3, "r²SCAN": 131.2, "PBEsol": 118.2, "LDA": 114.0, "HSE06": 145.5}, "polarisation_uC_per_cm2": {"r²SCAN+rVV10": 64.8, "r²SCAN": 65.9, "PBEsol": 64.7, "LDA": 65.1}, "steepest_slope_as_a_field_there_and_back_MV_per_cm": {"r²SCAN+rVV10": [17.4, 17.2], "r²SCAN": [18.6, 18.4], "PBEsol": [18.3, 18.0], "LDA": [18.6, 18.3]}, "reversed_state's_energy_meV_per_formula_unit": {"r²SCAN+rVV10": 1.6, "r²SCAN": 1.4, "PBEsol": 2.0, "LDA": 2.1}, "r²SCAN+rVV10": {"anions'_mean_travel_against_the_cations_A": 0.689, "effective_charge_of_an_anion_over_that_travel_e": -1.97, "images": {"charge_switched_uC_per_cm2": [0.0, 8.1, 19.5, 35.1, 53.3, 64.8, 75.8, 93.8, 109.5, 121.2, 129.6], "energy_meV_per_formula_unit": [0.0, 9.0, 41.8, 93.1, 115.4, 112.0, 117.8, 95.4, 44.3, 11.0, 1.6], "largest_force_left_eV_per_A": 0.06}}, "top": {"r²SCAN+rVV10": {"a_b_c_A": [5.142, 4.94, 5.033], "angles_deg": [89.9, 90.0, 90.0], "volume_per_cation_site_A3": 31.97, "by_element": {"Hf": {"coordination": 6.2, "bond_A": 2.106, "bader_charge_e": 2.68}, "Zr": {"coordination": 6.0, "bond_A": 2.123, "bader_charge_e": 2.55}, "O": {"coordination": 3.2, "bond_A": 2.105, "bader_charge_e": -1.35}}, "mean_anion_shifts_from_fluorite_A": {"tetragonal_along_a": 0.402, "polar_along_c": 0.705, "antipolar_along_c": 0.698}, "mean_stress_in_the_plane_GPa": -6.7}, "gap_eV": {"r²SCAN+rVV10": 2.08, "HSE06": 2.68}}}}, "easiest_uniform_route": {"r²SCAN+rVV10": "by the tetragonal structure", "r²SCAN": "by the tetragonal structure", "PBEsol": "by the tetragonal structure", "LDA": "by the tetragonal structure", "HSE06": "by the tetragonal structure"}, "lowest_free_path_found": {"search": "PET-MAD relaxed 14 paths, towards 3 reversed states. The one that was kept, by its r²SCAN+rVV10 top, began as the route across the cation planes, taken by single rows of oxygen. It has 7 high summits in PET-MAD, of which r²SCAN+rVV10 refined 4.", "barrier_meV_per_formula_unit": {"r²SCAN+rVV10": 31.5, "r²SCAN": 32.9, "PBEsol": 30.7, "LDA": 32.1, "HSE06": 36.0}, "PET-MAD": {"deepest_well_on_the_way_under_both_polar_states_meV_per_formula_unit": 30}, "r²SCAN+rVV10": {"barrier_eV_per_cell": 1.01, "barrier_over_the_lowest_uniform_one": 0.48, "rows_of_oxygen_at_the_top": {"under a fifth of the way": 7, "on their way": 1, "over four fifths of the way": 0}}, "top": {"r²SCAN+rVV10": {"a_b_c_A": [5.142, 4.94, 5.112], "angles_deg": [91.1, 90.1, 90.0], "volume_per_cation_site_A3": 32.46, "by_element": {"Hf": {"coordination": 6.6, "bond_A": 2.114, "bader_charge_e": 2.7}, "Zr": {"coordination": 6.2, "bond_A": 2.119, "bader_charge_e": 2.55}, "O": {"coordination": 3.3, "bond_A": 2.113, "bader_charge_e": -1.35}}, "mean_anion_shifts_from_fluorite_A": {"tetragonal_along_a": 0.361, "polar_along_c": 0.386, "antipolar_along_c": 0.393}, "mean_stress_in_the_plane_GPa": -9.3}, "gap_eV": {"r²SCAN+rVV10": 1.75, "HSE06": 2.36}}}, "changes": {"from": "Hf0.5Zr0.5O2 with uncompensated vacancies on 3.12% of the O sites, as a (001) film at 0% biaxial strain", "the barrier to uniform reversal across the cation planes, in meV per formula unit": {"r²SCAN+rVV10": -10.7, "r²SCAN": -14.1, "PBEsol": -12.8, "LDA": -7.7, "HSE06": -19.4, "methods_agree_on_the_sign": "yes"}, "the barrier on the lowest free path found, in meV per formula unit": {"methods_agree_on_the_sign": "yes among these, but there is no value in r²SCAN, PBEsol and LDA", "note": "In the other case the free path's top may not be its true saddle."}, "the polarisation that reverses across the cation planes, in μC/cm²": {"r²SCAN+rVV10": -0.7, "r²SCAN": -1.1, "PBEsol": -0.4, "LDA": 0.5, "methods_agree_on_the_sign": "no"}}, "r²SCAN+rVV10_structure_at_the_top_by_the_tetragonal_structure": {"cell_A": [[10.285, 0.0, 0.0], [0.0, 9.88, 0.0], [-0.033, 0.004, 10.261]], "fractional_positions": {"Hf": "0.0067 0.0033 0.0114; 0.0081 0.0047 0.5092; 0.9924 0.2455 0.7593; 0.0027 0.5085 0.5179; 0.9909 0.7465 0.2615; 0.2563 0.2477 0.5097; 0.2576 0.7453 0.5102; 0.4930 0.2483 0.2615; 0.4908 0.2453 0.7605; 0.5053 0.5036 0.0130; 0.5088 0.5024 0.5115; 0.4928 0.7468 0.2610; 0.7423 0.0024 0.7615; 0.7605 0.2447 0.0118; 0.7573 0.2476 0.5111; 0.7579 0.7471 0.0102", "Zr": "0.9930 0.2511 0.2636; 0.0088 0.5093 0.0047; 0.9961 0.7452 0.7627; 0.2431 0.0037 0.2632; 0.2419 0.0023 0.7605; 0.2542 0.2490 0.0129; 0.2411 0.5024 0.2613; 0.2452 0.5019 0.7609; 0.2550 0.7499 0.0149; 0.5069 0.0065 0.0123; 0.5075 0.0046 0.5100; 0.4924 0.7489 0.7639; 0.7439 0.0042 0.2619; 0.7416 0.5053 0.2620; 0.7436 0.4995 0.7657; 0.7562 0.7478 0.5143", "O": "0.1443 0.1311 0.1392; 0.1077 0.1339 0.3902; 0.1433 0.1371 0.6396; 0.1052 0.1344 0.8899; 0.0902 0.3859 0.1543; 0.1582 0.3883 0.4068; 0.0901 0.3887 0.6579; 0.1604 0.3968 0.9101; 0.1413 0.6315 0.1350; 0.1046 0.6345 0.3901; 0.1423 0.6372 0.6428; 0.0907 0.8848 0.1557; 0.1599 0.8888 0.4095; 0.0868 0.8928 0.6563; 0.1538 0.8794 0.9007; 0.3939 0.1178 0.1410; 0.3573 0.1171 0.3904; 0.3935 0.1134 0.6409; 0.3549 0.1198 0.8900; 0.3411 0.3626 0.1567; 0.4097 0.3618 0.4077; 0.3408 0.3586 0.6551; 0.4093 0.3664 0.9032; 0.3935 0.6172 0.1393; 0.3557 0.6155 0.3893; 0.3971 0.6155 0.6386; 0.3487 0.6212 0.8893; 0.3412 0.8617 0.1616; 0.4099 0.8595 0.4099; 0.3376 0.8585 0.6585; 0.4072 0.8664 0.9073; 0.6439 0.1385 0.1403; 0.6069 0.1382 0.3905; 0.6448 0.1340 0.6406; 0.6076 0.1356 0.8890; 0.5856 0.3949 0.1622; 0.6603 0.3907 0.4103; 0.5904 0.3862 0.6586; 0.6609 0.3901 0.9160; 0.6430 0.6389 0.1410; 0.6045 0.6359 0.3912; 0.6513 0.6299 0.6414; 0.6046 0.6339 0.8925; 0.5884 0.8923 0.1601; 0.6603 0.8922 0.4086; 0.5908 0.8873 0.6570; 0.6584 0.8878 0.9073; 0.8955 0.1141 0.1395; 0.8564 0.1167 0.3922; 0.8926 0.1130 0.6410; 0.8566 0.1131 0.8898; 0.8342 0.3555 0.1653; 0.9116 0.3603 0.4142; 0.8438 0.3665 0.6552; 0.9101 0.3589 0.9075; 0.8926 0.6136 0.1422; 0.8563 0.6131 0.3979; 0.8603 0.6174 0.8879; 0.8382 0.8586 0.1592; 0.9097 0.8632 0.4057; 0.8381 0.8512 0.6667; 0.9090 0.8597 0.9137"}}, "notes_on_the_results": {"doubts": ["A force of 0.73 eV/Å is left in the top of the route with the layers changing roles, so its energy isn't given."]}, "run_times": ["tighter r²SCAN+rVV10 relaxations of the phases in our DFT code, 6 runs (94 atoms): 53 to 163 s each on 8 vCPUs (AMD EPYC 9755, Intel Xeon).", "one route's r²SCAN+rVV10 relaxations and elastic bands in our DFT code, with starts and steps from PET-MAD, 3 runs (94 atoms): 955 to 8,361 s each on 8 vCPUs (AMD EPYC 9755, Intel Xeon 6975P-C).", "a search for paths with PET-MAD, and its r²SCAN+rVV10 saddles in our DFT code, 2 runs (94 atoms): 2,101 to 2,489 s each on 16 vCPUs (AMD EPYC 9755, Intel Xeon 6975P-C).", "r²SCAN+rVV10 single points in our DFT code, with a search for lower electronic states and Bader charges (94 atoms): 3,903 s on 8 vCPUs (AMD EPYC 9755).", "the phases, bands and saddle relaxed again in r²SCAN, in our DFT code, with steps from PET-MAD (94 atoms): 5,221 s on 8 vCPUs (AMD EPYC 9755).", "tighter r²SCAN relaxations of the phases in our DFT code (94 atoms): 274 s on 8 vCPUs (AMD EPYC 9755).", "r²SCAN single points in our DFT code, with a search for lower electronic states (94 atoms): 929 s on 8 vCPUs (AMD EPYC 9755).", "the phases, bands and saddle relaxed again in PBEsol, in our DFT code, with steps from PET-MAD (94 atoms): 4,612 s on 8 vCPUs (AMD EPYC 9755).", "tighter PBEsol relaxations of the phases in our DFT code (94 atoms): 226 s on 8 vCPUs (AMD EPYC 9755).", "PBEsol single points in our DFT code, with a search for lower electronic states (94 atoms): 188 s on 8 vCPUs (AMD EPYC 9755).", "the phases, bands and saddle relaxed again in LDA, in our DFT code, with steps from PET-MAD (94 atoms): 3,665 s on 8 vCPUs (AMD EPYC 9755).", "tighter LDA relaxations of the phases in our DFT code (94 atoms): 252 s on 8 vCPUs (AMD EPYC 9755).", "LDA single points in our DFT code, with a search for lower electronic states (94 atoms): 220 s on 8 vCPUs (AMD EPYC 9755).", "HSE06 single points in our DFT code, with a search for lower electronic states (94 atoms): 184 s on one H100.", "r²SCAN+rVV10 single points in our DFT code, with a search for lower electronic states and Berry phases (94 atoms): 2,832 s on 8 vCPUs (Intel Xeon 6975P-C).", "r²SCAN single points in our DFT code, with a search for lower electronic states and Berry phases (94 atoms): 2,238 s on 8 vCPUs (AMD EPYC 9755).", "PBEsol single points in our DFT code, with a search for lower electronic states and Berry phases (94 atoms): 682 s on 8 vCPUs (Intel Xeon 6975P-C).", "LDA single points in our DFT code, with a search for lower electronic states and Berry phases (94 atoms): 616 s on 8 vCPUs (AMD EPYC 9755)."]}